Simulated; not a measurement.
{"formula": "Rh2O3", "space_group": "R-3c", "property": "the gap and the moments in a hybrid functional", "method": {"name": "a hybrid functional, starting from the crystal as relaxed in r²SCAN", "program": "dft", "settings": {"hybrid": "r2SCAN0"}, "run_in": "r²SCAN0", "as_run": ["The DFT code calculated the crystal as relaxed in r²SCAN, with no atom moved, in r²SCAN0, which has 25% exact exchange at every range, with the rest of exchange and correlation from r²SCAN."], "in_general": "Bands and any moments are made self-consistent in the hybrid from the ground state's magnetic order, with atoms held and without spin–orbit coupling. The less a crystal screens, the more exact exchange it needs. In our tests against 125 nonmagnetic solids' measured gaps, HSE06 was mostly nearer where PBE0 gave under 5 eV, which averaged 0.5 too wide. PBE0 was nearer above. Beyond 6.5 eV both fell short. The DFT code gives the levels and the moments, and our own scripts find the band edges among them."}, "notes": ["The DFT code calculated the crystal as relaxed in r²SCAN, with no atom moved, in r²SCAN0, which has 25% exact exchange at every range, with the rest of exchange and correlation from r²SCAN."], "structure": {"cell": {"a": 5.139, "c": 13.879}, "sites": [["Rh", "12c", 0, 0, 0.151], ["O", "18e", 0.2998, 0, 0.25]], "relaxed_in": "r²SCAN", "starting_structure": "a calculated one from the Materials Project"}, "values": {"band_gap_by_r²SCAN0_in_eV": 3.66}, "notes_on_the_results": {"notes": ["Band gap (r²SCAN0): 3.66 eV, indirect, from Γ to a point near k = (0, 0.43, 0.75). The least direct gap is 3.82 eV, at a point near k = (0, 0.22, 0.27). r²SCAN's own gap is 0.98 eV, from Γ to the zone-boundary point k = (0, 0.5, 1), and its least direct gap is 1.20 eV. Here k is in the reciprocal axes of the conventional cell."]}, "run_times": {"this_calculation": ["r²SCAN0 single point (10 atoms, 196 k-points): 27 s on 16 vCPUs (Intel Xeon).", "r²SCAN0 single point with band energies (10 atoms, 196 k-points, bands at 2 k-points): 46 s on 16 vCPUs (Intel Xeon).", "Together these used 19 vCPU-minutes."]}}